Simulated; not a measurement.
{"formula": "Y3Pd4P4", "space_group": "Immm", "property": "Bader charges", "method": {"name": "r²SCAN, with Bader's analysis of the density", "program": "our DFT code", "known_error": "In our tests on over 100 crystals, our DFT code's and VASP's mean charges of an element differed by 0.01 e in the median, and by about 0.3 e at most, in perchlorates, where our DFT code's match a calculation with all the electrons."}, "notes": ["Sites are numbered by element in the order of the structure's list, and are given only where an element's atoms differ by 0.05 e or more.", "A Bader charge is not an oxidation state: in a salt it's usually smaller, and in an alloy it also counts how the atoms share the space.", "Our own script averages the atoms' charges, and gives any maximum of the density on a bond between two like atoms of a non-metal or metalloid to those atoms.", "Electrons between the atoms, as in an electride, count as an atom's unless the density has a maximum there."], "values": {"mean_charges_e": {"Y": 1.77, "Pd": -0.35, "P": -0.98}, "charges_of_unlike_sites_e": {"Y1": 1.81, "Y2": 1.75, "P1": -1.27, "P2": -0.69}, "mean_basin_volumes_Å3": {"Y": 14.4, "Pd": 17.4, "P": 19.6}}, "structure": {"cell": {"a": 3.979, "b": 7.109, "c": 13.507}, "sites": [["Y", "2a", 0, 0, 0], ["Y", "4j", 0.5, 0, 0.3773], ["Pd", "8l", 0, 0.3023, 0.3266], ["P", "4h", 0, 0.2079, 0.5], ["P", "4i", 0, 0, 0.2193]], "relaxed_in": "r²SCAN", "starting_structure": "a calculated one from the Alexandria database"}, "ground_state": {"method": "r²SCAN", "program": "our DFT code", "energy_above_hull_meV_per_atom": 67, "magnetic_order": "none"}, "run_times": {"this_property": ["Our DFT code, r²SCAN single point with Bader charges (11 atoms, 480 k-points): 32 s on 4 vCPUs (AMD EPYC)."]}}